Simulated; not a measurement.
{"formula": "Ag6TcF12", "space_group": "R-3", "property": "relaxed structure and formation energy", "method": {"name": "r²SCAN", "program": "dft", "known_error": "On oxides and halides in our tests, it missed measured formation enthalpies by 0.07 eV per atom and volumes by 1% on average. Its competing phases and elements may have used any of our builds. Put on one zero, their energies agreed within 0.13 meV per atom in nine of ten, but about one magnetic run in fifty ended in another state."}, "notes": ["A learned potential took the relaxation's first steps, and DFT finished it. No distortion of lower symmetry was looked for, except any that an order of spins or orbitals brings, so the crystal may be unstable against one.", "The hull is built from a list of measured and predicted phases of these elements, in the same method. Most of those were relaxed by a learned potential and then loosely by DFT, which in a few left the potential's cell as it was.", "In our tests the cohesive energies of 22 transition metals missed by 0.4 eV per atom on average, and a compound carries its elements' errors in proportion.", "The density takes Tc's mass number as 98.", "The states at the Fermi level are averaged over about 0.1 eV.", "A label such as F1 counts that element's sites, in the structure's order.", "The formation energy is relative to fcc Ag, hcp Tc and F₂ molecules.", "Our list of phases has no other structure of this formula, so none was compared.", "Technetium has no stable isotope, so this crystal is radioactive.", "Without a U, r²SCAN can turn an insulating oxide or halide with moments into a metal.", "r²SCAN can give a metal moments that are too large, or that the real one lacks, and can choose the wrong order."], "values": {"formation_energy_eV_per_atom": -1.583, "energy_above_hull_meV_per_atom": 0, "cohesive_energy_eV_per_atom": 3.37, "band_gap_eV": 0.0, "states_at_fermi_level_per_eV_per_atom": 0.4, "unenhanced_sommerfeld_coefficient_mJ_per_K2_per_mol_of_atoms": 0.93, "density_g_per_cm3": 5.66, "volume_Å3_per_atom": 15.02, "magnetic_order": "ferromagnetic", "kind_of_order_is_decided_in_this_method": true, "net_moment_μB_per_formula_unit": 1.0, "dimensions_of_bonding": 3, "is_polar": false, "nearest_neighbours_Å": {"Tc–F": 1.94, "Ag–F": 2.18}, "neighbours": {"Ag": "7 F at 2.18 to 2.74 Å", "Tc": "6 F at 1.94 Å [TcF₆ octahedron]", "F1": "4 Ag (1 at 2.18, 1 at 2.19 and 2 at 2.45 Å)", "F2": "1 Tc at 1.94 Å and 3 Ag (1 at 2.49, 1 at 2.71 and 1 at 2.74 Å)"}, "shortest_distances_of_other_pairs_Å": {"Ag–Ag": 3.62, "Ag–Tc": 3.76}, "lowest_mixture_of_other_formulas": [{"formula": "Ag2TcF6", "space_group": "P4_2/mnm", "share_of_atoms": 0.474, "formation_energy_eV_per_atom": -1.924, "structure_is_from": "OQMD"}, {"formula": "Ag3F4", "space_group": "I-42d", "share_of_atoms": 0.368, "formation_energy_eV_per_atom": -1.241, "structure_is_by_analogy": true}, {"formula": "AgF2", "space_group": "Pbca", "share_of_atoms": 0.158, "formation_energy_eV_per_atom": -1.328, "structure_is_from": "the Materials Project"}], "energy_above_that_mixture_meV_per_atom": -5}, "structure": {"cell": {"a": 10.083, "c": 9.726}, "sites": [["Ag", "18f", 0.0378, 0.248, 0.6474], ["Tc", "3a", 0, 0, 0], ["F", "18f", 0.0184, 0.2289, 0.396], ["F", "18f", 0.0575, 0.181, 0.8901]], "relaxed_in": "r²SCAN", "before_relaxation": {"source": "a calculated one from the Alexandria database", "space_group": "R-3", "cell": {"a": 10.309, "c": 10.033}, "sites": [["Ag", "18f", 0.0343, 0.2463, 0.6463], ["Tc", "3a", 0, 0, 0], ["F", "18f", 0.0155, 0.226, 0.3923], ["F", "18f", 0.0439, 0.1746, 0.8924]]}}, "notes_on_the_results": {"notes": ["Through its 7 F, Ag shares edges with 8 Ag and 1 Tc, and corners with 2 Ag and 1 Tc. Through its 6 F, Tc shares edges with 6 Ag, and corners with 6 Ag.", "Its Fermi level lies about 0.3 eV below a gap of about 1.7 eV, with 2 holes between them for every 19 atoms."]}, "run_times": {"relaxation_and_ground_state": ["The learned potential PET-MAD, first guess at the structure, which DFT may not use (19 atoms): 13 s on 4 vCPUs (Intel Xeon).", "r²SCAN single point, 17 runs: from 14 s (19 atoms, 81 k-points, light settings) to 2.9 min (38 atoms, 50 k-points, spin-polarised, light settings) on 4 vCPUs, summing to 15 min.", "r²SCAN single point, 2 runs (spin-polarised, light settings): 8 s (38 atoms, 50 k-points) and 52 s (76 atoms, 32 k-points) on 16 vCPUs.", "r²SCAN relaxation (19 atoms, 162 k-points, spin-polarised, 7 steps): 99 s on 4 vCPUs (Intel Xeon 6975P-C).", "r²SCAN relaxation (19 atoms, 320 k-points, spin-polarised, 2 steps): 4 s on one H100 GPU.", "r²SCAN relaxation, 2 runs (spin-polarised): 20 s (19 atoms, 324 k-points, 2 steps) and 37 s (38 atoms, 162 k-points, 5 steps) on 16 vCPUs (AMD EPYC).", "r²SCAN single point with band energies (19 atoms, 324 k-points, bands at 156 k-points, spin-polarised): 30 s on 16 vCPUs (AMD EPYC).", "r²SCAN single point with band energies (19 atoms, 324 k-points, bands at 6 k-points, spin-polarised): 1.7 min on 4 vCPUs (Intel Xeon Platinum 8488C).", "Together these used 1.9 vCPU-hours and 4 s of an H100."]}}